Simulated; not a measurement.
{"formula": "ThP7", "space_group": "P2_12_12_1", "property": "surface energy and work function", "of": {"face": "(0 1 0)", "termination": "half a plane of P, with P at 0.21 Å beneath it as cut"}, "method": {"name": "r²SCAN on a slab", "program": "dft", "known_error": "In our r²SCAN tests, work functions were 0.2 eV too low on average and up to 0.7 (37 faces of 16 crystals), and five elements' mean surface energies within 21% of measurement; compounds' are untested."}, "notes": ["The surface stress is rough: in our test on one face of a metal, it went from 0.8 to 1.9 N/m with the mesh and the thickness.", "The cut leaves half of one plane on each side, and a face that ends in a whole plane can have very different values.", "The cut breaks 10.1 Th–P (3.00 to 3.24 Å) and 6.7 P–P (2.20 to 2.25 Å) bonds per nm², for the two new faces together.", "The slab is bare and stoichiometric. A learned potential (PET-OMat) chose its cut and starting positions, from which r²SCAN relaxed it. A reconstruction may have been missed, and no other thickness was tried.", "The values leave out spin–orbit coupling."], "caution": "Some of these results are doubtful; see the notes after them.", "values": {"surface_energy_J_per_m2": 0.75, "work_function_eV": 5.3, "tensile_surface_stress_averaged_over_directions_N_per_m": 1.1, "outer_atoms_move_out_from_slab_middle_A": {"P": {"least": -0.6, "greatest": 0.15}}}, "structure": {"cell": {"a": 5.678, "b": 10.26, "c": 10.45}, "sites": [["Th", "4a", 0.1367, 0.0124, 0.3305], ["P", "4a", 0.0107, 0.7573, 0.4995], ["P", "4a", 0.0482, 0.766, 0.7135], ["P", "4a", 0.0545, 0.0516, 0.0505], ["P", "4a", 0.1371, 0.5588, 0.7414], ["P", "4a", 0.1812, 0.7472, 0.2042], ["P", "4a", 0.2089, 0.5514, 0.9488], ["P", "4a", 0.2317, 0.2421, 0.5006]], "relaxed_in": "r²SCAN", "starting_structure": "a calculated one from the Materials Project", "slab": {"atoms": 32, "thickness_A": 10.3, "surface_cell": {"a": 5.68, "b": 10.45, "gamma": 90.0}}}, "ground_state": {"method": "r²SCAN", "program": "dft", "energy_above_hull_meV_per_atom": 29, "magnetic_order": "none"}, "notes_on_the_results": {"notes": ["Relaxing forms new P–P bonds of 2.18 Å in place of severed ones.", "It moves P atoms by up to 1.6 Å, so the values are of a face that has rearranged, and may no longer end as it was cut.", "Another cut of this face gives 0.73 J/m²."]}, "run_times": {"this_property": ["The learned potential PET-OMat, first guess at the structure, which DFT may not use (32 atoms): 7 s on 4 vCPUs (AMD EPYC).", "The learned potential PET-OMat, screening and relaxations of candidate slabs, 4 runs: from 1.7 min (at most 112 atoms, 1 face) to 6.5 min (at most 112 atoms, 12 faces) on 16 vCPUs (Intel Xeon), summing to 16 min.", "r²SCAN relaxation in a fixed cell, 5 runs (cell with vacuum): from 61 s (32 atoms, 28 k-points, 8 steps) to 3.2 min (64 atoms, 21 k-points, 7 steps) on 16 vCPUs (Intel Xeon), summing to 8.4 min.", "r²SCAN single point, 8 runs: from 44 s (32 atoms, 60 k-points, cell with vacuum) to 2.7 min (64 atoms, 40 k-points, cell with vacuum) on 16 vCPUs (Intel Xeon), summing to 12 min.", "r²SCAN single point with band energies (32 atoms, 60 k-points, bands at 18 k-points, cell with vacuum): 57 s on 16 vCPUs (Intel Xeon).", "Together these used 9.9 vCPU-hours.", "These runs were for 5 cuts of its faces together."]}}